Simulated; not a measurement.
{"formula": "Sr10Cu5W4MoO30", "space_group": "I4/m", "property": "refractive index and optical absorption", "method": {"name": "r²SCAN by independent particles, moved to HSE06's gap, without excitons, local fields, phonons or spin–orbit coupling", "program": "dft", "known_error": "We have no test on magnets, and in our tests on 54 other crystals with direct gaps over 1.2 eV, it missed the refractive index measured below the gap by 3% on average."}, "notes": ["The onsets share the error of HSE06's gap. In our tests on nine magnetic oxides of copper, HSE06's gap was always wider than the measured one, by 1.4 eV on average.", "The remaining notes are on the crystal's structure and ground state.", "r²SCAN can choose the wrong magnetic order, or give one to a crystal that really has none."], "caution": "Some of these results are doubtful; see the notes after them.", "structure": {"cell": {"a": 5.39, "c": 42.674}, "sites": [["Sr", "4d", 0, 0.5, 0.25], ["Sr", "8g", 0, 0.5, 0.0497], ["Sr", "8g", 0, 0.5, 0.1499], ["Cu", "2a", 0, 0, 0], ["Cu", "4e", 0, 0, 0.1999], ["Cu", "4e", 0, 0, 0.4003], ["W", "4e", 0, 0, 0.0998], ["W", "4e", 0, 0, 0.3001], ["Mo", "2b", 0, 0, 0.5], ["O", "4e", 0, 0, 0.0548], ["O", "4e", 0, 0, 0.1448], ["O", "4e", 0, 0, 0.2551], ["O", "4e", 0, 0, 0.3451], ["O", "4e", 0, 0, 0.4551], ["O", "8h", 0.2072, 0.2987, 0], ["O", "16i", 0.1998, 0.706, 0.0998], ["O", "16i", 0.1999, 0.7061, 0.3001]], "relaxed_in": "r²SCAN", "starting_structure": "a calculated one from the Materials Project"}, "values": {"refractive_index_at_long_wavelengths": 2.14, "electronic_permittivity": 4.58, "refractive_index_at_589_nm": 2.21, "refractive_index_at_589_nm_by_polarisation": {"across c": 2.28, "along c": 2.06}, "birefringence_at_long_wavelengths": 0.174, "birefringence_at_589_nm": 0.223, "abbe_number": 20, "onset_of_direct_absorption_at_1_per_μm_eV": 3.45, "onset_above_band_gap_eV": 0.31, "onset_of_direct_absorption_at_10_per_μm_eV": 4.01, "direct_absorption_at_589_nm_per_μm": 0, "efficiency_of_an_ideal_solar_cell_0.5_μm_thick_by_direct_absorption_percent": 1.4}, "ground_state": {"method": "r²SCAN", "program": "dft", "energy_above_hull_meV_per_atom": 28, "magnetic_order": "antiferromagnetic"}, "notes_on_the_results": {"notes": ["Every transition is moved up by 2.26 eV, which makes the least direct gap 3.19 eV, as in HSE06. The band gap in HSE06 is 3.14 eV, and without phonons nothing is absorbed between the two. The calculated cell, of 100 atoms, is nearly 10 copies of a smaller one, whose bands it folds together, so the least direct gap here may be an indirect gap of that smaller cell.", "The transition across r²SCAN's least direct gap is forbidden or nearly so: its Kane energy 2|p|²/m is under 0.01 eV. The first transition at that point whose mean Kane energy is 1 eV or more lies 0.73 eV higher.", "Some polarisation reaches 1 per μm at 3.37 eV, and at 4.13 eV all of them do, a spread of 0.76 eV. By axis, it is first reached at 3.41 eV across c and 4.13 eV along c. In between, the strongest absorption falls back to 1.2 per μm, at 3.54 eV.", "Up to 10 eV, the mean ε₂, smoothed by 0.1 eV, has peaks of 4.8 at 4.2 eV, 2.3 at 5.0 eV and 6.3 at 7.5 eV.", "Sunlight (AM1.5G) offers 1.2 mA/cm² above the band gap of 3.14 eV, of which a film 500 nm thick on a mirror, with no reflection at its front, absorbs 0.6 by direct transitions. With only the radiative loss of a perfect absorber with that gap, a film's efficiency would be 1.4%. That is as uncertain as the absorption near the edge.", "The shift exceeds the gap that it corrects, so the strength of the absorption near the edge is uncertain. Where that absorption is strong, the index is uncertain too, even at long wavelengths. In a magnet one shift for all transitions is crude, and those within an ion's own shell, which colour many such crystals, are missing. If p, d or f levels of W form a band edge, spin–orbit coupling mixes them, which can brighten a weak or forbidden transition, though not one that parity forbids, and can shrink the spread between polarisations.", "The order of its spins splits polarisations that the given structure makes alike, so the spread of the onsets is unsure, and the birefringence may owe something to that order.", "The remaining notes are on the crystal's structure and ground state.", "Without a U, the gap in r²SCAN of a compound with moments on an open d shell can be several times too narrow."]}, "run_times": {"this_property": ["HSE06 single point with band energies (100 atoms, 6 k-points, bands at 3 k-points, spin-polarised): 10 min on 32 vCPUs (Intel Xeon).", "r²SCAN single point with independent-particle optics (100 atoms, 100 k-points, 870 bands, k·p interpolation between the k-points, spin-polarised): 49 min on 32 vCPUs (Intel Xeon).", "r²SCAN single point with independent-particle optics (100 atoms, 100 k-points, 1 k-point for the optics, 273 empty bands, spin-polarised): 24 min on 32 vCPUs (AMD EPYC).", "Together these used 44 vCPU-hours."]}}